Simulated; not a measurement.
{"step": "SiCl3N(C(CH3)(NCH3))(CH3)* → SiCl2N(C(CH3)(NCH3))(CH3)* + Cl*", "face": "NiSi(010)", "about": "Part of a network of reactions for the thermal atomic layer deposition of NiSi on itself. The slab was cut from the crystal at rev-vdW-DF2's lattice (a = 5.156, b = 3.364, c = 5.600 Å), and is 6.7 Å thick, with its lowest 40% of atoms held and Ni and Si outermost. In rev-vdW-DF2 its surface energy is 16% above that of the lowest face that was tried, (111), at chemical potentials midway between those of the film's equilibria with its two neighbouring solids. In rev-vdW-DF2's tests of this slab with Cl, CO and an adatom, a finer k-mesh than the energies' moved an energy of adsorption by up to 0.01 eV (0.9%), a wider cell (where the site was the same) by 0.05 eV (3.9%), and more held layers by 0.03 eV (2.3%), where the percentages are of those energies' mean size. Large adsorbates in the wide cell also shift the top atoms sideways, by up to 0.5 Å, which those tests don't cover. ", "method": "Plane-wave PAW DFT in our DFT code. rev-vdW-DF2 made the structures and vibrations, from starts that learned potentials proposed, and r²SCAN+rVV10, optB88-vdW and RPBE are single points on those structures. optB88-vdW is close kin to rev-vdW-DF2, so their agreement shows little, and RPBE has no dispersion, so it binds large fragments too weakly. A star marks what is adsorbed. Each fragment is alone in its cell on a clean face, where a film that grows is crowded and rough. Energies are electronic, with no zero-point energy unless they say so. The slab is Ni60Si60, with its lowest 48 atoms held, in a cell of 1.73 nm² by 25 Å, with a dipole correction. Its k-mesh is 2×2 shifted for structures and 3×3 shifted for energies, which are extrapolated from a Gaussian smearing of 0.2 eV. Each energy had a search for lower electronic states. rev-vdW-DF2's also tested for a magnet, and the other methods have spin only where it found one. Wavenumbers are with the slab held still, so by the reduced mass the stretch of a bond to one of its atoms is too low, by up to about half where that atom is much the lighter. Reactants and products are each at their lowest found, and apart, from runs that aren't among those timed here. For a metal complex that any cycle doses, a whole silane, H2, O2, O3 and N2O, that is only among the forms in which it lands from the gas. Free molecules and solids were relaxed in rev-vdW-DF2 too, in cells and meshes of their own, and each method has one cutoff for them and the slab. Atoms count as bonded within 1.22 times the sum of their covalent radii plus 0.1 Å, and hollows of different stacking aren't told apart.", "search": "The learned potential PET-MAD began 18 scans and 40 guesses with the bonds half made, and refined the lowest, which it also tried at 24 other places. Another learned potential climbed from 32 copies of the lowest tops. DFT tried 4 of the lowest paths, and a lower one may exist. Moves between sites and conformers are taken to be faster than the step. One calculator jumped between all these structures, which is the likely cause of any warning on its trajectory's energy.", "known_errors": ["Against 15 barriers of small molecules on Ru, Rh, Ir and NiAl, derived from measurements (three are those of functionals that match molecular beams, one of them RPBE), the mean absolute error was 0.41 eV (46% of the mean size) in rev-vdW-DF2, 0.50 (55%) in r²SCAN+rVV10, 0.35 (39%) in optB88-vdW and 0.16 (18%) in RPBE. On average rev-vdW-DF2 put the 7 from the gas 0.56 eV (77%) too low, the 5 splittings on the surface 0.29 eV (31%) too low and the 3 recombinations 0.28 eV (22%) too high. In rev-vdW-DF2, 29 differences between them of over 0.2 eV (0.87 on average) were 58% off, and 86% had the right sign. So rev-vdW-DF2 missed our pass mark (0.2 eV and 25%, with differences under 50% off and 85% right in sign). RPBE met it. Trends between faces are barely tested. No measured case had a halogen, a precursor or a large ligand, or was on Mo or a silicide.", "A random 162 steps were searched again on PET-MAD alone, about three times as hard and from another seed. In rev-vdW-DF2 its top was over 0.1 eV lower (about 14% of a typical barrier) in 24, and that much higher in 11. Only 10 of the lower ones were converged saddles that lead to the products, and those were at most 0.5 eV lower.", "As a test of the program alone, VASP made r²SCAN+rVV10 single points on the same structures for 1099 steps of smaller fragments without spin. Its barriers differed from our DFT code's by a mean 0.004 eV (0.6% of their mean size), and by at most 0.03."], "outcome": "The top is a saddle that was converged on DFT's forces, with a negative curvature along its mode. DFT relaxations from its two sides gave the structures before and after it. Those could stop at 0.05 eV/Å, so either may be a shelf and no true minimum. The saddle's mode hardly changes the reacting Si–Cl distance, so it's mainly another motion, such as a turn, a slide or an approach to the slab.", "top_above_the_reactants_eV": {"rev-vdW-DF2": 0.59, "r²SCAN+rVV10": 0.64, "optB88-vdW": 0.58}, "top_above_the_free_molecule_eV": {"rev-vdW-DF2": -1.08, "r²SCAN+rVV10": -1.36, "optB88-vdW": -1.18, "RPBE": 0.97, "range": "2.33 eV, 203% of their mean size (0.28 eV without RPBE)", "signs": "differ, but only by RPBE's"}, "reaction_energy_eV": {"rev-vdW-DF2": -1.2, "r²SCAN+rVV10": -1.33, "optB88-vdW": -1.15, "signs": "agree"}, "rates": {"about": "By transition-state theory, at kT/h over the highest in free energy of the top and the two sides, with no tunnelling, diffusion or count of equivalent paths. Where two fragments meet, a constant is per site, and is to be multiplied by both coverages. The adsorbate's atoms vibrate harmonically on a rigid slab, with imaginary modes and those under 50 cm⁻¹ raised to that, which understates the entropy of what is loosely bound.", "°C": [200, 300, 400], "forward": {"rev-vdW-DF2_zero_point_change_to_the_top_eV": -0.01, "rev-vdW-DF2_prefactor_over_the_top_at_300_°C_per_s": "2.9e+12", "log10_rate_constant_per_s": {"rev-vdW-DF2": [6.3, 7.4, 8.2], "r²SCAN+rVV10": [5.7, 6.9, 7.8], "optB88-vdW": [6.4, 7.5, 8.3], "RPBE": [2.5, 4.3, 5.5], "range": [3.9, 3.2, 2.8], "range_without_RPBE": [0.7, 0.6, 0.5]}}, "backward": {"rev-vdW-DF2_zero_point_change_to_the_top_eV": -0.02, "rev-vdW-DF2_prefactor_over_the_top_at_300_°C_per_s": "3.6e+12", "log10_rate_constant_per_s": {"rev-vdW-DF2": [-6.3, -3.0, -0.7], "r²SCAN+rVV10": [-8.2, -4.6, -2.0], "optB88-vdW": [-5.6, -2.4, -0.2], "RPBE": [-4.9, -1.8, 0.3], "range": [3.3, 2.8, 2.3], "range_without_RPBE": [2.6, 2.2, 1.8]}}, "from_the_gas": {"about": "Of an ideal gas that is trapped at every collision, and then either leaves or takes this step, on 15 sites a nm².", "collisions_per_site_and_s_at_10_Pa": [5400.0, 5000.0, 4600.0], "log10_chance_per_collision": {"rev-vdW-DF2": [0.0, 0.0, -0.2], "r²SCAN+rVV10": [0.0, 0.0, 0.0], "optB88-vdW": [0.0, 0.0, 0.0], "RPBE": [-18.5, -16.6, -15.2], "range": [18.5, 16.6, 15.2], "range_without_RPBE": [0.0, 0.0, 0.2]}}}, "in_rev-vdW-DF2": {"apart": {"SiCl3N(C(CH3)(NCH3))(CH3)*": "N to 1 Si; C to 1 Si; Cl to 1 Ni", "SiCl2N(C(CH3)(NCH3))(CH3)*": "N to 1 Si; C to 1 Si; N to 1 Ni; Si to 2 Ni", "Cl*": "Cl to 1 Si"}, "along_the_path": {"before": {"eV_against_the_top_on_the_structures_mesh": -0.56, "parting_Si16–Cl17_Å": 2.05, "bonded": "N to 1 Si; C to 1 Si; Cl to 1 Ni"}, "top": {"eV_against_the_top_on_the_structures_mesh": 0.0, "parting_Si16–Cl17_Å": 2.11, "bonded": "N to 1 Si; C to 1 Si; Si to 1 Si; Cl to 1 Ni"}, "after": {"eV_against_the_top_on_the_structures_mesh": -1.09, "parting_Si16–Cl17_Å": 3.18, "bonded": "N to 1 Si; C to 1 Si; Si to 1 Si; Cl to 2 Ni; Cl to 1 Ni"}}, "at_the_top": {"bonds_to_the_slab_Å": {"N5–Si(s)": [1.75], "C6–Si(s)": [2.02], "Si16–Si(s)": [2.81], "Cl18–Ni(s)": [2.42]}, "own_bonds_Å": {"C1–N5": 1.46, "N5–C6": 1.46, "C6–C7": 1.54, "C6–N11": 1.51, "N11–C12": 1.48, "N11–Si16": 1.74, "Si16–Cl17": 2.11, "Si16–Cl18": 2.17, "Si16–Cl19": 2.12}, "bader_charge_e": -1.44, "bader_charges_e": {"C1": 0.33, "N5": -1.39, "C6": 0.08, "C7": 0.01, "N11": -1.39, "C12": 0.3, "Si16": 2.62, "Cl18": -0.69, "Cl19": -0.73}, "work_function_eV": {"clean": 5.02, "with_it": 4.94}, "d_band_centre_of_the_bonded_atoms_when_clean_eV": -1.77, "largest_move_of_a_slab_atom_Å": 0.29, "wavenumbers_cm-1": "124i 41 53 71 82 94 124 136 145 176 186 195 220 223 242 258 275 289 303 332 355 387 410 451 468 495 644 713 814 851 988 1030 1042 1055 1076 1079 1117 1160 1188 1353 1393 1400 1417 1422 1426 1437 1443 1452 2897 2899 2937 2959 2975 2992 3002 3008 3043", "structure_Å": "C1 0.00 0.00 2.61; H2 1.06 0.09 2.31; H3 -0.41 1.02 2.71; H4 -0.03 -0.49 3.59; N5 -0.70 -0.77 1.58; C6 -2.05 -1.28 1.84; C7 -2.77 -0.36 2.84; H8 -2.74 0.68 2.48; H9 -2.31 -0.42 3.84; H10 -3.83 -0.65 2.95; N11 -1.97 -2.70 2.33; C12 -0.80 -3.07 3.15; H13 -0.81 -2.58 4.14; H14 0.12 -2.82 2.62; H15 -0.80 -4.16 3.31; Si16 -3.40 -3.61 2.76; Cl17 -3.21 -5.69 3.09; Cl18 -5.30 -2.74 2.17; Cl19 -3.69 -3.14 4.81; Si(s) 0.07 -1.03 0.03; Si(s) -3.08 -1.24 0.10; Si(s) -3.25 -4.59 0.13; Ni(s) -5.40 -1.56 0.06"}}, "notes": ["SiCl3N(C(CH3)(NCH3))(CH3)* is taken as it lands from the gas, with no full bond from its Si to the slab. A form with one may be much lower, and may be the one in which it lands on another face.", "Whatever has over nine atoms other than H is in a wider cell than the rest. Each energy is taken against its own cell's clean slab."], "run_times": ["a search for a fragment's poses with the learned potential PET-MAD (139 atoms): 1,909 s on 16 vCPUs (AMD EPYC).", "a search for a step's saddles with the learned potential PET-MAD (139 atoms): 2,456 s on 16 vCPUs (Intel Xeon).", "rev-vdW-DF2 search for a saddle and its ends in our DFT code, with the learned potential PET-MAD choosing the steps, 2 runs (139 atoms): 2,035 to 2,688 s each on 16 vCPUs (AMD EPYC).", "rev-vdW-DF2 relaxation of a slab in our DFT code (120 atoms): 128 s on 16 vCPUs (Intel Xeon).", "rev-vdW-DF2 single point on a slab in our DFT code, with a search for lower electronic states, 3 runs (120 to 139 atoms): 95 to 746 s each on 16 vCPUs (AMD EPYC, Intel Xeon).", "r²SCAN+rVV10 single point on a slab in our DFT code, with a search for lower electronic states, 2 runs (120 to 139 atoms): 346 to 472 s each on 16 vCPUs (AMD EPYC, Intel Xeon).", "optB88-vdW single point on a slab in our DFT code, with a search for lower electronic states, 2 runs (120 to 139 atoms): 101 to 124 s each on 16 vCPUs (AMD EPYC).", "RPBE single point on a slab in our DFT code, with a search for lower electronic states, 2 runs (120 to 139 atoms): 119 to 171 s each on 16 vCPUs (Intel Xeon).", "searches for saddles and their ends with a learned potential, and not DFT (139 atoms): 23 s on one shared H100.", "rev-vdW-DF2 force constants of an adsorbate by finite differences in our DFT code, 4 runs (139 atoms): 683 to 1,824 s each on 16 vCPUs (AMD EPYC, Intel Xeon)."]}